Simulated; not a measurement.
{"formula": "Pb4ZnTiNb2O12", "space_group": "Pm", "property": "relaxed structure and formation energy", "method": {"name": "r²SCAN", "program": "dft", "known_error": "On oxides and halides in our tests, it missed measured formation enthalpies by 0.07 eV per atom and volumes by 1% on average. Its competing phases and elements may have used any of our builds. Put on one zero, their energies agreed within 0.13 meV per atom in nine of ten, but about one magnetic run in fifty ended in another state."}, "notes": ["The values with spin–orbit coupling rest on a further run, with no atom moved. All the others leave it out. In our tests on four compounds of Pb, formation energies lay 0.12 eV per atom below measured enthalpies on average without the coupling, and 0.03 below with it.", "The hull is built from a list of measured and predicted phases of these elements, in the same method. Most of those were relaxed by a learned potential and then loosely by DFT, which in a few left the potential's cell as it was.", "In our tests the cohesive energies of 22 transition metals missed by 0.4 eV per atom on average, and a compound carries its elements' errors in proportion.", "Without spin–orbit coupling, which lowers free atoms of Tl, Pb, Bi and Po, the cohesive energy is too high.", "A label such as Pb1 counts that element's sites, in the structure's order.", "The gap in r²SCAN is typically 20 to 30% too narrow, by our tests."], "caution": "Some of these results are doubtful; see the notes after them.", "values": {"formation_energy_eV_per_atom": -2.212, "energy_above_hull_meV_per_atom": 32, "cohesive_energy_eV_per_atom": 5.43, "band_gap_eV": 1.7, "density_g_per_cm3": 8.07, "volume_Å3_per_atom": 13.58, "magnetic_order": "none", "formation_energy_with_spin_orbit_eV_per_atom": -2.15, "band_gap_with_spin_orbit_eV": 1.77, "dimensions_of_bonding": 3, "is_polar": true, "nearest_neighbours_Å": {"Ti–O": 1.76, "Nb–O": 1.83, "Zn–O": 1.96, "Pb–O": 2.33}, "neighbours": {"Pb1": "5 O (3 at 2.33 to 2.48 and 2 at 2.80 to 2.84 Å) [3 more O at 3.08 to 3.16 Å]", "Pb2": "8 O at 2.46 to 2.86 Å [3 more O at 3.23 to 3.31 Å]", "Zn": "6 O at 1.96 to 2.34 Å [ZnO₆ octahedron, uneven bonds, angles 77 to 103°]", "Ti": "6 O (5 at 1.76 to 2.01 and 1 at 2.46 Å) [TiO₆ octahedron, uneven bonds, angles 79 to 101°]", "Nb": "6 O at 1.83 to 2.40 Å [NbO₆ octahedron, uneven bonds, angles 76 to 102°]", "O1": "2 Zn at 1.96 and 2.02 Å (161° apart) and 2 Pb at 2.33 Å", "O2": "2 Zn at 1.97 and 2.25 Å and 4 Pb (2 at 2.39 and 2 at 2.80 Å)", "O3": "2 Ti at 1.99 and 2.01 Å (159° apart) and 2 Pb at 2.46 Å", "O4": "2 Ti at 1.76 and 2.46 Å (179° apart) and 4 Pb (2 at 2.78 and 2 at 2.82 Å)", "O5": "2 Nb at 1.97 and 2.03 Å (158° apart) and 1 Pb at 2.51 Å", "O6": "2 Nb at 1.83 and 2.40 Å (173° apart) and 2 Pb at 2.83 and 2.86 Å", "O7": "1 Ti at 1.97 Å, 1 Nb at 2.14 Å (Ti–O–Nb 158°) and 2 Pb at 2.47 and 2.51 Å", "O8": "1 Nb at 1.86 Å, 1 Zn at 2.34 Å and 2 Pb at 2.48 and 2.84 Å"}, "shortest_distances_of_other_pairs_Å": {"Pb–Zn": 3.15, "Pb–Pb": 3.32, "Pb–Ti": 3.34, "Pb–Nb": 3.47, "Zn–Zn": 3.93, "Ti–Ti": 3.93, "Nb–Nb": 3.93}, "lowest_mixture_of_other_formulas": [{"formula": "Pb14Nb10O39", "space_group": "Amm2", "share_of_atoms": 0.63, "formation_energy_eV_per_atom": -2.252, "structure_is_from": "the Materials Project"}, {"formula": "PbTiO3", "space_group": "P4mm", "share_of_atoms": 0.25, "formation_energy_eV_per_atom": -2.544, "structure_is_from": "the Materials Project"}, {"formula": "ZnO", "space_group": "P6_3mc", "share_of_atoms": 0.1, "formation_energy_eV_per_atom": -1.636, "structure_is_from": "the Materials Project"}, {"formula": "PbO", "space_group": "P4/nmm", "share_of_atoms": 0.02, "formation_energy_eV_per_atom": -1.248, "structure_is_from": "the Materials Project"}], "energy_above_that_mixture_meV_per_atom": 32}, "structure": {"cell": {"a": 3.93, "b": 16.385, "c": 4.219, "beta": 90.14}, "sites": [["Pb", "2c", 0, 0.1012, 0], ["Pb", "2c", 0.0468, 0.3831, 1.0008], ["Zn", "1a", 0.5329, 0, 0.4623], ["Ti", "1b", 0.5502, 0.5, 0.4526], ["Nb", "2c", 0.545, 0.2536, 0.4588], ["O", "1a", 0.0411, 0, 0.3863], ["O", "1a", 0.5677, 0, 0.9289], ["O", "1b", 0.0528, 0.5, 0.3681], ["O", "1b", 0.5533, 0.5, 0.8701], ["O", "2c", 0.0516, 0.2661, 0.3851], ["O", "2c", 0.552, 0.2609, 0.8917], ["O", "2c", 0.5542, 0.3821, 0.3643], ["O", "2c", 0.5624, 0.1413, 0.3931]], "relaxed_in": "r²SCAN", "before_relaxation": {"source": "a calculated one from the Alexandria database", "space_group": "Pm", "cell": {"a": 3.882, "b": 16.261, "c": 4.73, "beta": 90.37}, "sites": [["Pb", "2c", 0, 0.1025, 0], ["Pb", "2c", 0.0458, 0.3826, 0.9797], ["Zn", "1a", 0.5343, 0, 0.4679], ["Ti", "1b", 0.5494, 0.5, 0.4169], ["Nb", "2c", 0.5464, 0.2553, 0.4342], ["O", "1a", 0.0407, 0, 0.3364], ["O", "1a", 0.5687, 0, 0.8812], ["O", "1b", 0.0502, 0.5, 0.3089], ["O", "1b", 0.5518, 0.5, 0.7873], ["O", "2c", 0.0485, 0.2675, 0.3309], ["O", "2c", 0.5495, 0.2621, 0.8192], ["O", "2c", 0.551, 0.3824, 0.3041], ["O", "2c", 0.5568, 0.1413, 0.3521]]}}, "notes_on_the_results": {"notes": ["DFT reaches this structure both by itself and after a learned potential has taken the relaxation's first steps. No distortion of lower symmetry was looked for, except any that an order of spins or orbitals brings, so the crystal may be unstable against one.", "Through its 5 O, Pb1 shares faces with 1 Pb and 2 Zn, edges with 2 Pb, and corners with 2 Pb (Pb–O–Pb 165°), 2 Zn and 2 Nb. Through its 8 O, Pb2 shares faces with 3 Pb, 2 Ti and 2 Nb, and corners with 2 Pb, 2 Ti and 2 Nb. Through its 6 O, Zn shares faces with 4 Pb, and corners with 4 Pb, 4 Zn (Zn–O–Zn 161 to 173°) and 2 Nb. Through its 6 O, Ti shares faces with 4 Pb, and corners with 4 Pb, 4 Ti (Ti–O–Ti 159 to 179°) and 2 Nb. Through its 6 O, Nb shares faces with 2 Pb, and corners with 4 Pb, 1 Zn, 1 Ti and 4 Nb (Nb–O–Nb 158 to 173°).", "The formation energy is relative to fcc Pb, hcp Zn, ω-Ti (lower in r²SCAN than its usual form), bcc Nb and O₂ molecules.", "Another structure of this formula, one from the Materials Project in space group Amm2, lies 2 meV per atom above the crystal, which counts as a tie, and has nearly the same volume.", "No moments survive from a start with parallel spins.", "Whether the band gap is direct is left open, since the calculated cell is nearly 2 copies of a smaller one, whose bands it folds together."]}, "run_times": {"relaxation_and_ground_state": ["The learned potential PET-MAD, first guess at the structure, which DFT may not use (20 atoms): 16 s on 4 vCPUs (AMD EPYC).", "r²SCAN single point, 3 runs (20 atoms): from 12 s (24 k-points) to 58 s (32 k-points, spin-polarised) on 4 vCPUs (Intel Xeon), summing to 1.9 min.", "r²SCAN relaxation, 3 runs (20 atoms): from 9 s (24 k-points, 2 steps) to 57 s (160 k-points, 2 steps) on 16 vCPUs (Intel Xeon), summing to 93 s.", "r²SCAN relaxation (20 atoms, 20 k-points, 12 steps): 61 s on 4 vCPUs (Intel Xeon).", "r²SCAN single point with band energies (20 atoms, 32 k-points, bands at 100 k-points): 28 s on 16 vCPUs (Intel Xeon).", "r²SCAN single point with band energies (20 atoms, 32 k-points, bands at 25 k-points): 28 s on 4 vCPUs (Intel Xeon).", "r²SCAN+SOC single point with band energies (20 atoms, 24 k-points, bands at 13 k-points): 34 s on 16 vCPUs (Intel Xeon).", "Together these used 56 vCPU-minutes."]}}